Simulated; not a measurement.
{"formula": "BaO", "space_group": "Fm-3m", "property": "the gap and the moments in a hybrid functional", "method": {"name": "a hybrid functional, starting from the crystal as relaxed in r²SCAN", "program": "dft", "settings": {"hybrid": "r2SCAN0"}, "run_in": "r²SCAN0", "as_run": ["The DFT code calculated the crystal as relaxed in r²SCAN, with no atom moved, in r²SCAN0, which has 25% exact exchange at every range, with the rest of exchange and correlation from r²SCAN."], "in_general": "Bands and any moments are made self-consistent in the hybrid from the ground state's magnetic order, with atoms held and without spin–orbit coupling. The less a crystal screens, the more exact exchange it needs. In our tests against 125 nonmagnetic solids' measured gaps, HSE06 was mostly nearer where PBE0 gave under 5 eV, which averaged 0.5 too wide. PBE0 was nearer above. Beyond 6.5 eV both fell short. The DFT code gives the levels and the moments, and our own scripts find the band edges among them."}, "notes": ["The DFT code calculated the crystal as relaxed in r²SCAN, with no atom moved, in r²SCAN0, which has 25% exact exchange at every range, with the rest of exchange and correlation from r²SCAN."], "values": {"band_gap_by_r²SCAN0_in_eV": 4.27}, "structure": {"cell": {"a": 5.544}, "sites": [["Ba", "4a", 0, 0, 0], ["O", "4b", 0.5, 0.5, 0.5]], "relaxed_in": "r²SCAN", "starting_structure": "a measured one from the Crystallography Open Database"}, "notes_on_the_results": {"notes": ["Band gap (r²SCAN0): 4.27 eV, direct, at X. r²SCAN's own gap is 2.38 eV, and direct."]}, "run_times": {"this_calculation": ["r²SCAN0 single point with band energies (2 atoms, 6×6×6 k-mesh, bands at 1 k-point): 7 s on 16 vCPUs (AMD EPYC)."]}}